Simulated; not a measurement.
{"material": "PdSe₂ on WSe₂", "family": "stacked monolayers of transition-metal dichalcogenides", "design": {"first": "WSe2", "second": "PdSe2"}, "what": "The band offsets of one monolayer on another. The barrier for an electron is the second sheet's conduction edge less the first's, and for a hole the first's valence edge less the second's. Where a sheet's two faces are of different elements, the one named last faces the other sheet. A polar sheet's free structure may be given either way up. No sheet's stability was tested. Structures are Cartesian, in Å.", "method": "Each free sheet is relaxed in r²SCAN+rVV10 within its structure type, after a rough relaxation in PBEsol. Its band edges against the vacuum are HSE06's, with r²SCAN's shift by spin–orbit coupling. A slightly strained common cell, relaxed in r²SCAN+rVV10, adds the dipole that joining makes. It stands for a twisted or incommensurate stack, on which the spacing and binding depend. The sheets' mixing of states and screening of each other are left out, as are excitons, and an alloy is one ordered cell. All is in VASP, without spin polarisation.", "check_against_measurements": {"summary": "Five measured barriers for electrons, all between dichalcogenides of Mo, W or Pt, were missed by 0.07 eV on average, and the difference between two that share a sheet by 0.13 eV, against 0.29 for predicting no change. Three are differences of excitons' energies that neglect their binding, so are probably too small (Baranowski 2017, Catanzaro 2023, Zhao 2024), one is converted from a valence offset (Li 2021, with Goryca 2019's gaps), and the only one from tunnelling spectra was missed by 0.26 eV (Zhang 2025). No polar sheet, no sheet of Zr, Hf or Pd, and no gap or binding energy was checked.", "properties": {"barrier for electrons": {"bar": "missed, with only five measured junctions and four independent changes, where it asks for six of each (their error in a change was 0.13 eV, against 0.29 for predicting none)", "least_change_taken_as_resolved": "0.3 eV"}}, "failed": {"barrier for holes": "an error in a change of 1.12 eV, against a bar of 0.35 and 1.07 for predicting no change, mostly through three doubtful measurements among nine"}}, "caution": "Some of these results are doubtful; see the notes after them.", "first": {"name": "WSe2", "formula": "WSe2", "structure_type": "trigonal prisms, like MoS₂", "edges_against_the_facing_vacuum_eV": {"r2SCAN": {"valence": -5.308, "conduction": -3.622}, "HSE06": {"valence": -5.493, "conduction": -3.472}, "HSE06_with_spin_orbit_shift": {"valence": -5.248, "conduction": -3.527}}, "edges_in_this_cell's_zone": ["K", "K"], "gap_eV": 1.72, "least_direct_gap_eV": 1.72, "vacuum_rise_from_far_to_facing_side_eV": -0.0, "before_relaxing": {"symbols": ["Se", "W", "Se"], "cell": [[3.3667, 0.0, 0.0], [-1.68335, 2.915648, 0.0], [0.0, 0.0, 17.362545]], "positions": [[-0.0, 1.943765, 7.0], [0.0, 0.0, 8.681272], [-0.0, 1.943765, 10.362545]]}, "relaxed": {"symbols": ["Se", "W", "Se"], "cell": [[3.304491, 0.0, 0.0], [-1.652245, 2.861773, 0.0], [0.0, 0.0, 17.333978]], "positions": [[-0.0, 1.907849, 7.0], [-0.0, 0.0, 8.666989], [-0.0, 1.907849, 10.333978]]}}, "second": {"name": "PdSe2", "formula": "PdSe2", "structure_type": "pentagons, like PdSe₂", "edges_against_the_facing_vacuum_eV": {"r2SCAN": {"valence": -5.602, "conduction": -3.962}, "HSE06": {"valence": -6.01, "conduction": -3.734}, "HSE06_with_spin_orbit_shift": {"valence": -6.001, "conduction": -3.749}}, "edges_in_this_cell's_zone": ["0.42 Å⁻¹ from Γ", "0.58 Å⁻¹ from Γ"], "gap_eV": 2.252, "least_direct_gap_eV": 2.351, "vacuum_rise_from_far_to_facing_side_eV": 0.0, "before_relaxing": {"symbols": ["Pd", "Pd", "Se", "Se", "Se", "Se"], "cell": [[5.7498, 0.0, 0.0], [0.0, 5.8793, 0.0], [0.0, 0.0, 15.3986]], "positions": [[0.0, 0.0, 7.6993], [2.8749, 2.93965, 7.6993], [2.242422, -0.67612, 7.0], [-2.242422, 0.67612, 8.3986], [0.632478, 2.26353, 7.0], [-0.632478, -2.26353, 8.3986]]}, "relaxed": {"symbols": ["Pd", "Pd", "Se", "Se", "Se", "Se"], "cell": [[5.646176, 0.0, 0.0], [0.0, 5.847984, 0.0], [0.0, 0.0, 15.520992]], "positions": [[0.0, 0.0, 7.760496], [2.823088, 2.923992, 7.760496], [2.21653, 5.15414, 7.0], [3.429645, 0.693845, 8.520992], [0.606557, 2.230148, 7.0], [5.039618, 3.617837, 8.520992]]}}, "alignment": "type II, with electrons in PdSe₂ and holes in WSe₂, 1.57 eV apart", "barriers_from_first_into_second_eV": {"electron": -0.154, "hole": 0.686}, "stack": {"principal_strains": [[0.0013, -0.0248], [0.0268, -0.0013]], "spacing_A": 3.375, "rigid_binding_meV_per_A2": 16.01, "rise_of_second_sheet_by_the_dipole_eV": 0.067, "before_relaxing": {"symbols": ["Se", "W", "Se", "Se", "W", "Se", "Se", "W", "Se", "Se", "W", "Se", "Se", "W", "Se", "Se", "W", "Se", "Se", "W", "Se", "Se", "W", "Se", "Se", "W", "Se", "Se", "W", "Se", "Se", "W", "Se", "Se", "W", "Se", "Se", "W", "Se", "Se", "W", "Se", "Se", "W", "Se", "Se", "W", "Se", "Se", "W", "Se", "Se", "W", "Se", "Se", "W", "Se", "Se", "W", "Se", "Se", "W", "Se", "Se", "W", "Se", "Pd", "Pd", "Se", "Se", "Se", "Se", "Pd", "Pd", "Se", "Se", "Se", "Se", "Pd", "Pd", "Se", "Se", "Se", "Se", "Pd", "Pd", "Se", "Se", "Se", "Se", "Pd", "Pd", "Se", "Se", "Se", "Se", "Pd", "Pd", "Se", "Se", "Se", "Se"], "cell": [[11.805746, 0.0, 0.0], [-0.462473, 17.208085, 0.0], [0.0, 0.0, 22.13097]], "positions": [[9.189382, 4.171657, 7.0], [10.585346, 5.4753, 8.666989], [9.189382, 4.171657, 10.333978], [8.200218, 1.042914, 7.0], [9.596182, 2.346557, 8.666989], [8.200218, 1.042914, 10.333978], [8.958146, 12.775699, 7.0], [10.354109, 14.079343, 8.666989], [8.958146, 12.775699, 10.333978], [7.968982, 9.646956, 7.0], [9.364946, 10.9506, 8.666989], [7.968982, 9.646956, 10.333978], [6.979818, 6.518214, 7.0], [8.375782, 7.821857, 8.666989], [6.979818, 6.518214, 10.333978], [5.990655, 3.389471, 7.0], [7.386618, 4.693114, 8.666989], [5.990655, 3.389471, 10.333978], [5.001491, 0.260728, 7.0], [6.397455, 1.564371, 8.666989], [5.001491, 0.260728, 10.333978], [6.748582, 15.122256, 7.0], [8.144546, 16.4259, 8.666989], [6.748582, 15.122256, 10.333978], [5.759418, 11.993514, 7.0], [7.155382, 13.297157, 8.666989], [5.759418, 11.993514, 10.333978], [4.770255, 8.864771, 7.0], [6.166218, 10.168414, 8.666989], [4.770255, 8.864771, 10.333978], [3.781091, 5.736028, 7.0], [5.177055, 7.039671, 8.666989], [3.781091, 5.736028, 10.333978], [2.791927, 2.607285, 7.0], [4.187891, 3.910928, 8.666989], [2.791927, 2.607285, 10.333978], [1.340291, 16.686628, 7.0], [3.198727, 0.782186, 8.666989], [1.340291, 16.686628, 10.333978], [3.549855, 14.340071, 7.0], [4.945818, 15.643714, 8.666989], [3.549855, 14.340071, 10.333978], [2.560691, 11.211328, 7.0], [3.956655, 12.514971, 8.666989], [2.560691, 11.211328, 10.333978], [1.571527, 8.082585, 7.0], [2.967491, 9.386228, 8.666989], [1.571527, 8.082585, 10.333978], [0.582364, 4.953842, 7.0], [1.978327, 6.257486, 8.666989], [0.582364, 4.953842, 10.333978], [11.398946, 1.825099, 7.0], [0.989164, 3.128743, 8.666989], [11.398946, 1.825099, 10.333978], [9.947309, 15.904442, 7.0], [0.0, 0.0, 8.666989], [9.947309, 15.904442, 10.333978], [0.351127, 13.557885, 7.0], [1.747091, 14.861528, 8.666989], [0.351127, 13.557885, 10.333978], [11.167709, 10.429142, 7.0], [0.757927, 11.732785, 8.666989], [11.167709, 10.429142, 10.333978], [10.178546, 7.300399, 7.0], [-0.231236, 8.604043, 8.666989], [10.178546, 7.300399, 10.333978], [0.001685, 11.642057, 14.370474], [3.0302, 8.774043, 14.370474], [5.264719, 9.390253, 15.13097], [0.795682, 8.157833, 13.609978], [2.269326, 11.025847, 15.13097], [3.791075, 6.522239, 13.609978], [5.904558, 11.642057, 14.370474], [8.933073, 8.774043, 14.370474], [11.167592, 9.390253, 15.13097], [6.698555, 8.157833, 13.609978], [8.172199, 11.025847, 15.13097], [9.693948, 6.522239, 13.609978], [0.155842, 5.906028, 14.370474], [3.184358, 3.038014, 14.370474], [5.418877, 3.654225, 15.13097], [0.949839, 2.421805, 13.609978], [2.423483, 5.289819, 15.13097], [3.945233, 0.786211, 13.609978], [6.058715, 5.906028, 14.370474], [9.087231, 3.038014, 14.370474], [11.32175, 3.654225, 15.13097], [6.852712, 2.421805, 13.609978], [8.326356, 5.289819, 15.13097], [9.848106, 0.786211, 13.609978], [0.31, 0.17, 14.370474], [2.876042, 14.510071, 14.370474], [5.110562, 15.126282, 15.13097], [0.641524, 13.893861, 13.609978], [2.115168, 16.761876, 15.13097], [3.636918, 12.258268, 13.609978], [6.212873, 0.17, 14.370474], [8.778915, 14.510071, 14.370474], [11.013435, 15.126282, 15.13097], [6.544397, 13.893861, 13.609978], [8.018041, 16.761876, 15.13097], [9.539791, 12.258268, 13.609978]]}, "relaxed": {"symbols": ["Se", "W", "Se", "Se", "W", "Se", "Se", "W", "Se", "Se", "W", "Se", "Se", "W", "Se", "Se", "W", "Se", "Se", "W", "Se", "Se", "W", "Se", "Se", "W", "Se", "Se", "W", "Se", "Se", "W", "Se", "Se", "W", "Se", "Se", "W", "Se", "Se", "W", "Se", "Se", "W", "Se", "Se", "W", "Se", "Se", "W", "Se", "Se", "W", "Se", "Se", "W", "Se", "Se", "W", "Se", "Se", "W", "Se", "Se", "W", "Se", "Pd", "Pd", "Se", "Se", "Se", "Se", "Pd", "Pd", "Se", "Se", "Se", "Se", "Pd", "Pd", "Se", "Se", "Se", "Se", "Pd", "Pd", "Se", "Se", "Se", "Se", "Pd", "Pd", "Se", "Se", "Se", "Se", "Pd", "Pd", "Se", "Se", "Se", "Se"], "cell": [[11.805746, 0.0, 0.0], [-0.462473, 17.208085, 0.0], [0.0, 0.0, 22.215243]], "positions": [[9.193727, 4.174867, 7.009444], [10.583401, 5.468082, 8.695712], [9.19015, 4.170652, 10.380766], [8.201822, 1.046645, 7.003538], [9.587995, 2.341253, 8.689755], [8.194496, 1.046734, 10.370039], [8.956969, 12.77568, 7.003159], [10.348783, 14.077581, 8.677925], [8.956634, 12.786571, 10.354147], [7.969513, 9.649004, 7.009877], [9.362676, 10.943707, 8.688939], [7.973604, 9.653385, 10.37947], [6.984028, 6.52216, 7.010567], [8.37215, 7.820242, 8.693835], [6.98397, 6.516865, 10.376044], [5.996177, 3.394388, 7.000616], [7.384934, 4.688127, 8.68895], [5.983214, 3.398737, 10.361923], [5.001804, 0.263766, 7.006188], [6.393079, 1.562805, 8.684001], [5.010427, 0.263059, 10.365809], [6.749971, 15.127542, 7.003599], [8.144146, 16.424322, 8.68551], [6.75419, 15.133765, 10.36255], [5.758759, 11.9941, 7.011533], [7.147038, 13.295191, 8.684405], [5.76035, 11.996654, 10.376227], [4.777482, 8.867995, 7.006375], [6.162842, 10.161736, 8.695275], [4.765764, 8.866982, 10.378282], [3.784915, 5.741454, 7.0], [5.175193, 7.036905, 8.689981], [3.783387, 5.728297, 10.351181], [2.787182, 2.603764, 7.005776], [4.182308, 3.902642, 8.674543], [2.797262, 2.611345, 10.372527], [1.342395, 16.689934, 7.010235], [3.194071, 0.775824, 8.693086], [1.340561, 16.687529, 10.382809], [3.551727, 14.341423, 7.008651], [4.942041, 15.639252, 8.68669], [3.55225, 14.344576, 10.379329], [2.565435, 11.214575, 7.002488], [3.950311, 12.509842, 8.693778], [2.553714, 11.207257, 10.366286], [1.573804, 8.08372, 7.001416], [2.967479, 9.380777, 8.680594], [1.584525, 8.080771, 10.355739], [0.579982, 4.952806, 7.008185], [1.973297, 6.247915, 8.680401], [0.587296, 4.957149, 10.38248], [11.400478, 1.827021, 7.010877], [0.984074, 3.123922, 8.693994], [11.394177, 1.824659, 10.36959], [9.950888, 15.910149, 7.003344], [-0.004045, -0.007769, 8.692244], [9.949331, 15.902619, 10.37667], [0.3563, 13.561871, 7.002088], [1.746502, 14.85898, 8.689784], [0.351876, 13.550446, 10.347202], [11.165654, 10.429033, 7.000878], [0.751036, 11.719603, 8.67747], [11.170865, 10.432481, 10.378401], [10.180392, 7.301438, 7.01172], [-0.231174, 8.60387, 8.685935], [10.189354, 7.311074, 10.365333], [0.007602, 11.639668, 14.457995], [3.030188, 8.782789, 14.455681], [5.260964, 9.400848, 15.198482], [0.784265, 8.158803, 13.737607], [2.258122, 10.997442, 15.180633], [3.80066, 6.561696, 13.765688], [5.910192, 11.634467, 14.459597], [8.933415, 8.7753, 14.449021], [11.157745, 9.405763, 15.211099], [6.698032, 8.148353, 13.727426], [8.157119, 10.986753, 15.199709], [9.695453, 6.538337, 13.740867], [0.155088, 5.903603, 14.446225], [3.189691, 3.045028, 14.454829], [5.417939, 3.666024, 15.19453], [0.958078, 2.418248, 13.731642], [2.404847, 5.258777, 15.193609], [3.949451, 0.813688, 13.746954], [6.062349, 5.900978, 14.452249], [9.093739, 3.0389, 14.450481], [11.31928, 3.66767, 15.196233], [6.861942, 2.403264, 13.737342], [8.31034, 5.253328, 15.196248], [9.866834, 0.813063, 13.735529], [0.31343, 0.168851, 14.451791], [2.881243, 14.518689, 14.458388], [5.108977, 15.140208, 15.197482], [0.642113, 13.896132, 13.758034], [2.098578, 16.731332, 15.194312], [3.65633, 12.294022, 13.748648], [6.216208, 0.162479, 14.449754], [8.782491, 14.512086, 14.450559], [11.002922, 15.14835, 15.215243], [6.547236, 13.873619, 13.741291], [8.006457, 16.730605, 15.179741], [9.556675, 12.275271, 13.761521]]}}, "notes_on_the_results": {"warnings": ["One barrier is too near zero for this method to settle the type of alignment."]}, "run_times": ["r²SCAN+rVV10 relaxation of a free sheet in VASP, on 10×10 k-points (3 atoms): 314 s on 16 vCPUs (Intel Xeon).", "r²SCAN and HSE06 bands of a free sheet in VASP, on 18×18 k-points (3 atoms): 209 s on 16 vCPUs (Intel Xeon).", "r²SCAN bands of a free sheet with spin–orbit coupling in VASP, on 36×36 k-points (3 atoms): 575 s on 16 vCPUs (AMD EPYC).", "r²SCAN+rVV10 relaxation of a free sheet in VASP, on 6×6 k-points (6 atoms): 1,271 s on 16 vCPUs (Intel Xeon).", "r²SCAN and HSE06 bands of a free sheet in VASP, on 8×8 k-points (6 atoms): 266 s on 16 vCPUs (AMD EPYC).", "r²SCAN bands of a free sheet with spin–orbit coupling in VASP, on 16×16 k-points (6 atoms): 505 s on 16 vCPUs (AMD EPYC).", "r²SCAN+rVV10 search for the stack's spacing in VASP, on 2×2 k-points (102 atoms): 2,843 s on 60 vCPUs (Intel Xeon).", "r²SCAN+rVV10 relaxation of the stack in VASP, on 2×2 k-points (102 atoms): 4,203 s on 60 vCPUs (AMD EPYC).", "r²SCAN+rVV10 energy and dipole of the stack in VASP, on 2×2 k-points (102 atoms): 1,315 s on 60 vCPUs (AMD EPYC).", "r²SCAN+rVV10 energy and dipole of the stack's lower sheet in VASP, on 2×2 k-points (66 atoms): 1,541 s on 60 vCPUs (Intel Xeon).", "r²SCAN+rVV10 energy and dipole of the stack's upper sheet in VASP, on 2×2 k-points (36 atoms): 467 s on 60 vCPUs (Intel Xeon)."]}